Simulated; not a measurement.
{"formula": "Ra3RhO6", "space_group": "C2/m", "property": "relaxed structure and formation energy", "method": {"name": "r²SCAN", "program": "dft", "known_error": "On oxides and halides in our tests, it missed measured formation enthalpies by 0.07 eV per atom and volumes by 1% on average."}, "notes": ["A learned potential took the relaxation's first steps, and DFT finished it. No distortion of lower symmetry was looked for, except any that an order of spins or orbitals brings, so the crystal may be unstable against one.", "The values with spin–orbit coupling rest on a further run, with no atom moved and the spins started along c. All the others leave it out.", "The hull is built from a list of measured and predicted phases of these elements, in the same method. Most of those were relaxed by a learned potential and then loosely by DFT, which in a few left the potential's cell as it was.", "In our tests the cohesive energies of 22 transition metals missed by 0.4 eV per atom on average, and a compound carries its elements' errors in proportion.", "A label such as Ra1 counts that element's sites, in the structure's order.", "The formation energy is relative to bcc Ra, fcc Rh and O₂ molecules.", "Our list of phases has no other structure of this formula, so none was compared.", "Nearly all the compounds of Ra from which the hull is built are copies of like elements' compounds, so a missing competing phase is likelier than usual.", "Radium has no stable isotope, so this crystal is radioactive.", "Its gap is called direct or indirect in the zone of the magnetic cell, which is twice as large as the crystal's primitive cell and folds its bands.", "The magnetic orders were compared without spin–orbit coupling, which is strong on Rh, and can change which is lowest.", "r²SCAN can choose the wrong magnetic order, or give one to a crystal that really has none."], "caution": "Some of these results are doubtful; see the notes after them.", "structure": {"cell": {"a": 10.655, "b": 6.152, "c": 6.483, "beta": 123.18}, "sites": [["Ra", "2a", 0, 0, 0], ["Ra", "4i", 0.2395, 0, 0.7255], ["Rh", "2d", 0, 0.5, 0.5], ["O", "4i", 0.2954, 0, 0.2182], ["O", "8j", 0.05, 0.2773, 0.3445]], "relaxed_in": "r²SCAN", "before_relaxation": {"source": "a guess, made by putting other elements into another crystal's structure, with its cell estimated from like compounds, by learned potentials and a fit to DFT's volumes", "space_group": "C2/m", "cell": {"a": 10.593, "b": 6.157, "c": 6.423, "beta": 122.88}, "sites": [["Ra", "2a", 0, 0, 0], ["Ra", "4i", 0.2416, 0, 0.7266], ["Rh", "2d", 0, 0.5, 0.5], ["O", "4i", 0.2903, 0, 0.1999], ["O", "8j", 0.0567, 0.273, 0.343]]}}, "values": {"formation_energy_eV_per_atom": -1.98, "energy_above_hull_meV_per_atom": 28, "cohesive_energy_eV_per_atom": 4.67, "band_gap_eV": 0.54, "gap_is_direct": false, "least_direct_gap_eV": 0.75, "density_g_per_cm3": 8.19, "volume_Å3_per_atom": 17.79, "magnetic_order": "antiferromagnetic", "kind_of_order_is_decided_in_this_method": true, "net_moment_μB_per_formula_unit": 0.0, "formation_energy_with_spin_orbit_eV_per_atom": -1.984, "band_gap_with_spin_orbit_eV": 0.54, "dimensions_of_bonding": 3, "is_polar": false, "nearest_neighbours_Å": {"Rh–O": 1.93, "Ra–O": 2.62}, "neighbours": {"Ra1": "6 O (4 at 2.62 and 2 at 2.65 Å) [RaO₆ octahedron, angles 81 to 99°]", "Ra2": "9 O at 2.76 to 3.33 Å [1 more O at 3.65 Å]", "Rh": "6 O (2 at 1.93 and 4 at 1.94 Å) [RhO₆ octahedron]", "O1": "1 Rh at 1.93 Å and 4 Ra (1 at 2.65, 1 at 2.91 and 2 at 3.14 Å)", "O2": "1 Rh at 1.94 Å and 4 Ra (3 at 2.62 to 2.87 and 1 at 3.33 Å)"}, "shortest_distances_of_other_pairs_Å": {"Ra–Rh": 3.75, "Ra–Ra": 3.83}, "lowest_mixture_of_other_formulas": [{"formula": "Ra9Rh8O24", "space_group": "R-3c", "share_of_atoms": 0.373, "formation_energy_eV_per_atom": -1.879, "structure_is_by_analogy": true}, {"formula": "RaO2", "space_group": "I4/mmm", "share_of_atoms": 0.327, "formation_energy_eV_per_atom": -1.966, "structure_is_by_analogy": true}, {"formula": "Ra4RhO6", "space_group": "R-3c", "share_of_atoms": 0.3, "formation_energy_eV_per_atom": -2.213, "structure_is_by_analogy": true}], "energy_above_that_mixture_meV_per_atom": 28}, "notes_on_the_results": {"notes": ["Through its 6 O, Ra1 shares faces with 2 Ra, edges with 6 Ra, and corners with 6 Rh. Through its 9 O, Ra2 shares faces with 2 Ra and 2 Rh, edges with 7 Ra and 1 Rh, and corners with 6 Ra and 1 Rh. Through its 6 O, Rh shares faces with 4 Ra, edges with 2 Ra, and corners with 8 Ra.", "The relaxed crystal is itself among the listed phases, one built by analogy with a form of Ba₃RhO₆.", "Without a U, the gap in r²SCAN of a compound with moments on an open d shell can be several times too narrow."]}, "run_times": {"relaxation_and_ground_state": ["The learned potential PET-MAD, first guess at the structure, which DFT may not use (10 atoms): 13 s on 4 vCPUs (AMD EPYC).", "r²SCAN single point, 7 runs (10 atoms): from 14 s (5×5×5 k-mesh, light settings) to 54 s (128 k-points, spin-polarised, light settings) on 4 vCPUs (Intel Xeon), summing to 4.5 min.", "r²SCAN single point, 7 runs (spin-polarised): from 14 s (20 atoms, 60 k-points, light settings) to 2.0 min (20 atoms, 256 k-points) on 16 vCPUs (Intel Xeon), summing to 4.8 min.", "r²SCAN relaxation (10 atoms, 6×6×6 k-mesh, spin-polarised, 7 steps): 1.7 min on 16 vCPUs (Intel Xeon).", "r²SCAN single point with band energies, 4 runs (20 atoms, spin-polarised): from 18 s (36 k-points, bands at 13 k-points) to 3.0 min (256 k-points, bands at 140 k-points) on 16 vCPUs, summing to 8.1 min.", "r²SCAN+SOC single point with band energies (20 atoms, 36 k-points, bands at 13 k-points): 5.0 min on 16 vCPUs (Intel Xeon).", "Together these used 5.6 vCPU-hours."]}}